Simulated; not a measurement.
{"formula": "MnNi5Si", "space_group": "P4/mmm", "property": "optical response and colour of a metal", "method": {"name": "r²SCAN", "program": "dft", "known_error": "In our tests on 21 metals, its reflectance near 633 nm missed the measured one by 4 percentage points in the median, but by 19 to 28 in copper, TiN and AuAl₂, and in an earlier test by 38 in VN."}, "notes": ["The spectrum is that of independent particles, without local fields or spin–orbit coupling. The free electrons' damping isn't calculated, but taken as 0.1 eV. The transitions between bands are smeared by 0.1 eV, and their lifetimes, which would smooth peaks and dips, are left out.", "A reflectance is a flat surface's at normal incidence, and the colour is that of its mirror reflection in daylight. They and ε are means over polarisations. The film is free-standing and has that mean ε, and the sunlight is AM1.5G. The sphere is far smaller than the wavelength, and a value for a range is a mean over photon energy. The dip is the lowest clear local minimum from 390 to 750 nm, and its place is only rough.", "These are the figures of the magnetic order that is given, and can change much with that order. The plasma energy and colour can be far off if the moments are false.", "The lowest plasmon is taken as the first energy at which ε₁ rises through zero with an ε₂ under 2, or under 5 if that zero is sharp. The strongest peak of energy loss can lie far higher. Over 8 eV ε₁ often grazes zero, so the plasmon can be many eV wide, and another zero could have counted. Its energy hasn't been tested against measurement.", "The remaining notes are on the crystal's structure and ground state.", "r²SCAN can give a metal moments that are too large, or that the real one lacks, and can choose the wrong order."], "values": {"unscreened_plasma_energy_of_free_electrons_eV": 4.71, "least_unscreened_plasma_energy_over_polarisations_eV": 4.59, "polarisation_of_plasmon_and_onset": "none, as they are those of the mean ε", "lowest_plasmon_eV": 12.65, "interband_onset_eV": null, "reflectance_percent": {"450 nm": 59, "550 nm": 62, "633 nm": 60, "650 nm": 59}, "permittivity_at_633_nm": {"ε1": -0.29, "ε2": 30}, "dip_in_reflectance": {"wavelength_nm": 670, "reflectance_percent": 57}, "interband_ε2": {"0.5 eV": 36, "0.75 eV": 29, "1 eV": 29, "1.25 eV": 32, "1.5 eV": 31, "2 eV": 30, "3 eV": 12, "5 eV": 7.9}, "plasmonic_quality_−ε1/ε2_at_633_nm": 0.01, "colour_CIELAB": {"L*": 83, "a*": 0, "b*": 2, "C*": 2}, "sunlight_absorbed_by_an_opaque_piece_percent": 39, "daylight_through_a_10_nm_film_percent": 18, "width_of_hyperbolic_range_eV": 0.0, "absorption_of_a_small_sphere_in_water_um2_per_um3": {"400 to 700 nm": 14, "700 to 1350 nm": 4.6}, "mean_interband_ε2_from_800_to_2500_nm": 31}, "structure": {"cell": {"a": 3.584, "c": 6.297}, "sites": [["Mn", "1a", 0, 0, 0], ["Ni", "1c", 0.5, 0.5, 0], ["Ni", "4i", 0, 0.5, 0.2824], ["Si", "1d", 0.5, 0.5, 0.5]], "relaxed_in": "r²SCAN", "starting_structure": "a calculated one from the Alexandria database"}, "ground_state": {"method": "r²SCAN", "program": "dft", "energy_above_hull_meV_per_atom": 119, "magnetic_order": "ferromagnetic"}, "notes_on_the_results": {"notes": ["The free electrons' plasma energy is 4.71 eV (4.8 across c and 4.6 along c). The mean ε₁ first rises through zero at 1.05 eV, but with an ε₂ of 31 that is too damped to count as a plasmon. The lowest zero that is sharp, or has little loss, is the plasmon at 12.65 eV.", "The mean ε₂ of the transitions between bands is already over 1 at 0.3 eV, the lowest energy that is looked at, so no onset is given. A clear window, in which it stays under 1 just above the plasmon, is looked for only where the plasmon lies under 5 eV.", "At 633 nm, by axis, ε is −2.1 + 29i across c and 3.3 + 31i along c.", "The absorption of a small sphere of it in water has no strong, clear peak between 0.5 and 5 eV, but rises to 63 μm² per μm³ by 5 eV. The sphere's plasmon needs ε₁ near −3.5 and a small ε₂.", "From 1.53 eV to 2.01 eV, ε₁ is negative for one polarisation and positive for another, and that is the widest of several such stretches. But to count as hyperbolic it has to be larger in size than ε₂ in both, and no such range is 0.05 eV wide. Within that stretch it comes nearest at 1.75 eV, where ε is −2.7 + 27i across c and 2.4 + 25i along c."]}, "run_times": {"this_property": ["r²SCAN single point with independent-particle optics (7 atoms, 1,152 k-points, 115 bands, k·p interpolation between the k-points, spin-polarised): 5.1 min on 4 vCPUs (Intel Xeon)."]}}